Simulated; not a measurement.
{"formula": "CrNbF6", "space_group": "I4/mmm", "property": "Raman spectrum", "method": {"name": "harmonic modes at Γ, from force constants by displacements in r²SCAN+U", "program": "The DFT code, with our own scripts for the modes and their symmetries", "known_error": "In our tests on 11 magnets with a gap, ten of them with a U, half of 62 measured Raman lines were met within 1.2%, and nine in ten within 3.8%; none of those crystals had an imaginary mode at Γ."}, "notes": ["Only a few kinds of bond are examined in naming a mode's motion, so it may also stretch others.", "Scattering by magnons is left out.", "A negative frequency is an imaginary one.", "The remaining notes are on the crystal's structure and ground state.", "A real form can lie above another if it is made at high pressure or temperature. DFT can also misrank two forms, as r²SCAN puts rutile above anatase, and hcp Co above bcc.", "r²SCAN+U can choose the wrong magnetic order, or give one to a crystal that really has none."], "caution": "Some of these results are doubtful; see the notes after them.", "structure": {"cell": {"a": 5.659, "c": 8.593}, "sites": [["Cr", "2a", 0, 0, 0], ["Nb", "2b", 0, 0, 0.5], ["F", "4e", 0, 0, 0.2776], ["F", "8h", 0.2474, 0.2474, 0]], "relaxed_in": "r²SCAN+U (U = 1 eV on Cr)", "starting_structure": "a calculated one from the Materials Project"}, "values": {"lines_allowed_by_symmetry": 6, "strongest_line_cm-1": null, "strongest_line_percent_of_area": null, "strongest_line_efficiency_1e-9_per_cm_per_sr": null, "total_efficiency_1e-9_per_cm_per_sr": null, "lines": [{"frequency_cm-1": -32, "symmetry": "Eg", "kinetic_energy_and_motion": "F 100%"}, {"frequency_cm-1": 190, "symmetry": "Eg", "kinetic_energy_and_motion": "F 100%"}, {"frequency_cm-1": 204, "symmetry": "B1g", "kinetic_energy_and_motion": "F 100%"}, {"frequency_cm-1": 513, "symmetry": "B2g", "kinetic_energy_and_motion": "F 100%; stretches Nb–F and Cr–F"}, {"frequency_cm-1": 531, "symmetry": "A1g", "kinetic_energy_and_motion": "F 100%; stretches Nb–F"}, {"frequency_cm-1": 654, "symmetry": "A1g", "kinetic_energy_and_motion": "F 100%; stretches Nb–F"}], "optical_modes_by_where_symmetry_allows_them": {"Raman": "2A1g + B1g + B2g + 2Eg", "infrared": "3A2u + 4Eu", "neither Raman nor infrared": "A2g + B1u"}}, "ground_state": {"method": "r²SCAN+U", "program": "dft", "energy_above_hull_meV_per_atom": 41, "magnetic_order": "antiferromagnetic"}, "notes_on_the_results": {"notes": ["The lines' areas aren't calculated. The DFT code gives a magnet's only in a GGA, and in PBEsol without a U this one has no gap, or almost none.", "An imaginary frequency means that in r²SCAN+U the crystal would distort along that vibration. Moving the atoms along the vibration at 49i cm⁻¹ would lower the space group to I4/m.", "An imaginary mode, A2g at 49i cm⁻¹, isn't Raman-active, and so isn't among the lines.", "Its harmonic spectrum, by frozen waves, has a mode of 49i cm⁻¹ at Γ, so the crystal may distort at 0 K, and all of this is for the undistorted structure.", "The remaining notes are on the crystal's structure and ground state.", "Another structure of this formula, one built by analogy with a form of NbVF₆, in space group P-1, lies 9 meV per atom below the crystal.", "The crystal has moments on Nb, which has no U, and in our tests on such compounds the gap in r²SCAN+U was typically a third of HSE06's."]}, "run_times": {"this_property": ["r²SCAN+U finite-difference Γ-point phonons with their ground state (16 atoms, 96 k-points, spin-polarised): 8.1 min on 16 vCPUs (AMD EPYC).", "PBEsol single point (16 atoms, 36 k-points, spin-polarised): 10 s on 4 vCPUs (AMD EPYC).", "Together these used 2.2 vCPU-hours."]}}